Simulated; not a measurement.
{"formula": "YMn3Ni2", "space_group": "Amm2", "property": "magnetic moments under pressure", "method": {"name": "r²SCAN, from cells of slightly less and more volume with the shape and atoms relaxed, at 0 K", "program": "dft", "known_error": "In our tests of r²SCAN on three strongly magnetic metals, the net moment's fall with pressure was within 12% of the measured one in two of them, but three times too small in YFe₂, and in 29 crystals whose d ln m/d ln V was 1 or more, another meta-GGA found no magnetic order in half, and typically differed by a factor of two in the rest."}, "notes": ["r²SCAN can give V, Cr or Mn moments that are too large, or that the real metal lacks, and may then make it far too soft. In one test, on ten metals in which a third or more of the atoms were of those elements and had at least 1 μB, three bulk moduli were 24 to 43% below the measured ones, and the rest within 18%.", "The remaining notes are on the crystal's structure and ground state.", "r²SCAN can give a metal moments that are too large, or that the real one lacks, and can choose the wrong order.", "r²SCAN's large moments on Mn made several metals' volumes over 5% too large in our tests."], "caution": "The crystal's structure or ground state is in some doubt; see the notes after the results.", "values": {"log_moment_slope_with_log_volume": 0.73, "hydrostatic_bulk_modulus_GPa": 95.5}, "structure": {"cell": {"a": 4.061, "b": 9.03, "c": 5.124}, "sites": [["Y", "2a", 0, 0, 0], ["Mn", "2b", 0.5, 0, 0.4941], ["Mn", "4e", 0.5, 0.248, 0.263], ["Ni", "4d", 0, 0.1656, 0.5161]], "relaxed_in": "r²SCAN", "starting_structure": "a calculated one from the Alexandria database"}, "ground_state": {"method": "r²SCAN", "program": "dft", "energy_above_hull_meV_per_atom": 11, "magnetic_order": "antiferromagnetic", "kind_of_order_is_decided_in_this_method": false}, "notes_on_the_results": {"notes": ["With 2% less and more volume (steps of 0.02 in ln V), and the shape and atoms relaxed, in the same magnetic order, the pressure changes by +1.99 and −1.83 GPa, which is a bulk modulus of 95.5 GPa. Each 1% of volume changes a by 0.20%, b by 0.42% and c by 0.38%.", "The integral of the spin density's size, which is 2.09 μB per atom, changes by −1.49% when squeezed and by +1.42% when stretched, so d ln m/d ln V is 0.73.", "The remaining notes are on the crystal's structure and ground state.", "The crystal's relaxation began in space group Cmmm with 6 atoms in the primitive cell, and didn't keep that symmetry.", "The magnetic order is undecided, since the lowest states are too close to rank with confidence.", "A non-collinear magnetic order, of which none was calculated, is likely to be lower.", "The starting and relaxed structures are both distorted forms of one more symmetric crystal, but about different axes of it. The given structure, and any values by direction, are those of one domain of that distortion. A mixture of domains, or warmth, could average the distortion out."]}, "run_times": {"this_property": ["r²SCAN relaxation in a fixed cell, 7 runs (12 atoms, 448 k-points, spin-polarised): from 44 s (1 step) to 2.5 min (4 steps) on 16 vCPUs (Intel Xeon), summing to 12 min."]}}